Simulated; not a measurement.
{"formula": "BiSc3Te2", "space_group": "I4/mmm", "property": "optical response and colour of a metal", "method": {"name": "r²SCAN+rVV10", "program": "dft", "known_error": "In our tests on 21 metals, its reflectance near 633 nm missed the measured one by 4 percentage points in the median, but by 19 to 28 in copper, TiN and AuAl₂, and in an earlier test by 38 in VN."}, "notes": ["The spectrum is that of independent particles, without local fields or spin–orbit coupling. The free electrons' damping isn't calculated, but taken as 0.1 eV. The transitions between bands are smeared by 0.1 eV, and their lifetimes, which would smooth peaks and dips, are left out.", "A reflectance is a flat surface's at normal incidence, and the colour is that of its mirror reflection in daylight. They and ε are means over polarisations. The film is free-standing and has that mean ε, and the sunlight is AM1.5G. The sphere is far smaller than the wavelength, and a value for a range is a mean over photon energy. The dip is the lowest clear local minimum from 390 to 750 nm, and its place is only rough.", "The lowest plasmon is taken as the first energy at which ε₁ rises through zero with an ε₂ under 2, or under 5 if that zero is sharp. The strongest peak of energy loss can lie far higher. Over 8 eV ε₁ often grazes zero, so the plasmon can be many eV wide, and another zero could have counted. Its energy hasn't been tested against measurement."], "values": {"unscreened_plasma_energy_of_free_electrons_eV": 4.38, "polarisation_of_plasmon_and_onset": "none, as they are those of the mean ε", "lowest_plasmon_eV": 16.22, "interband_onset_eV": null, "reflectance_percent": {"450 nm": 33, "550 nm": 30, "633 nm": 31, "650 nm": 31}, "permittivity_at_633_nm": {"ε1": 4.3, "ε2": 7.6}, "dip_in_reflectance": {"wavelength_nm": 540, "reflectance_percent": 30}, "interband_ε2": {"0.5 eV": 8.0, "0.75 eV": 5.0, "1 eV": 5.3, "1.25 eV": 6.5, "1.5 eV": 7.4, "2 eV": 7.3, "3 eV": 9.3, "5 eV": 7.5}, "colour_CIELAB": {"L*": 62, "a*": 2, "b*": -3, "C*": 4}, "sunlight_absorbed_by_an_opaque_piece_percent": 58, "daylight_through_a_10_nm_film_percent": 49, "width_of_hyperbolic_range_eV": 0.0, "absorption_of_a_small_sphere_in_water_um2_per_um3": {"400 to 700 nm": 14, "700 to 1350 nm": 14}, "mean_interband_ε2_from_800_to_2500_nm": 6.0}, "structure": {"cell": {"a": 4.175, "c": 17.689}, "sites": [["Bi", "2a", 0, 0, 0], ["Sc", "2b", 0, 0, 0.5], ["Sc", "4e", 0, 0, 0.1669], ["Te", "4e", 0, 0, 0.3329]], "relaxed_in": "r²SCAN+rVV10", "starting_structure": "a calculated one from the Alexandria database"}, "ground_state": {"method": "r²SCAN+rVV10", "program": "dft", "energy_above_hull_meV_per_atom": 52, "magnetic_order": "none"}, "notes_on_the_results": {"notes": ["The free electrons' plasma energy is 4.38 eV (4.4 across c and 4.3 along c). The mean ε₁ first rises through zero at 1.27 eV, but with an ε₂ of 7.5 that is too damped to count as a plasmon. The lowest zero that is sharp, or has little loss, is the plasmon at 16.22 eV.", "Up to 8 eV, the mean ε₂ of the transitions between bands has local peaks of 11 at 4.0 eV, 9.2 at 5.5 eV and 8.8 at 6.7 eV. It is already over 1 at 0.3 eV, the lowest energy that is looked at, so no onset is given. A clear window, in which it stays under 1 just above the plasmon, is looked for only where the plasmon lies under 5 eV.", "At 633 nm, depending on the polarisation, it reflects 32% across c and 29% along c, a contrast of 3 points.", "Between 0.5 and 5 eV, a small sphere of it in water absorbs with its most prominent peak at 1.13 eV, where its cross-section for each volume is 17 μm² per μm³ and ε is −3.2 + 6.2i for the polarisation that absorbs most. By 5 eV that cross-section has risen further, to 46. The sphere's plasmon needs ε₁ near −3.5 and a small ε₂.", "From 6.11 eV to 6.43 eV, ε₁ is negative for one polarisation and positive for another, and that is the widest of several such stretches. But to count as hyperbolic it has to be larger in size than ε₂ in both, and no such range is 0.05 eV wide. Within that stretch it comes nearest at 6.28 eV, where ε is 0.72 + 6.6i across c and −0.74 + 7.2i along c."]}, "run_times": {"this_property": ["r²SCAN+rVV10 single point with independent-particle optics (6 atoms, 512 k-points, 101 bands, k·p interpolation between the k-points): 75 s on 4 vCPUs (AMD EPYC)."]}}